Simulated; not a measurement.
{"formula": "Na5LiNi2(CO3)2(PO4)2", "space_group": "Pm", "property": "electric field gradients and quadrupole couplings", "method": {"name": "r²SCAN+U (U = 2.4 eV on Ni)", "program": "our DFT code", "known_error": "In our tests on 74 crystals, none a known magnet or with a U, 83 quadrupole couplings lay typically 10% from the measured ones, but small ones can be far off, and in four salts with nearly degenerate d orbitals Fe's Mössbauer splittings were mostly 1.6 to 3 times too large."}, "notes": ["The gradients are for atoms at rest. Vzz is the tensor's principal value of largest size. A coupling is the size of eQVzz/h, for the isotope's tabulated quadrupole moment Q (Stone, IAEA, INDC(NDS)-0833, 2021). A site's number counts its element's sites in the structure's order.", "The gradients are those of the magnetic state, whose order, uneven filling of the orbitals or slight distortion can give a site a gradient or an asymmetry that the structure's symmetry forbids. Where it makes a site's atoms differ, the largest is given. An NQR line leaves out the hyperfine field of that order, which would split it.", "The remaining notes are on the crystal's structure and ground state.", "In our tests on oxides of divalent Mn or Ni, the gap in r²SCAN with a U was mostly too narrow, by up to 1.8 eV.", "r²SCAN+U can choose the wrong magnetic order, or give one to a crystal that really has none."], "caution": "Some of these results are doubtful; see the notes after them.", "structure": {"cell": {"a": 5.084, "b": 6.598, "c": 8.695, "beta": 92.28}, "sites": [["Na", "1a", 0, 0, 0], ["Na", "2c", 0.0291, 0.2572, 0.6507], ["Na", "2c", 0.5114, 0.2435, 0.1865], ["Li", "1b", 0.5465, 0.5, 0.8111], ["Ni", "1a", 0.5506, 0, 0.5727], ["Ni", "1b", 0.9872, 0.5, 0.2635], ["C", "1a", 0.4909, 0, 0.8558], ["C", "1b", 0.0706, 0.5, 0.9699], ["P", "1a", 0.0505, 0, 0.3327], ["P", "1b", 0.4869, 0.5, 0.505], ["O", "1a", 0.2864, 0, 0.763], ["O", "1a", 0.3524, 0, 0.3659], ["O", "1a", 0.4685, 0, 0.0013], ["O", "1a", 0.7186, 0, 0.7955], ["O", "1a", 0.9133, 0, 0.486], ["O", "1b", 0.1565, 0.5, 0.8334], ["O", "1b", 0.1864, 0.5, 0.4692], ["O", "1b", 0.2377, 0.5, 0.0863], ["O", "1b", 0.6277, 0.5, 0.3526], ["O", "1b", 0.8224, 0.5, 0.9952], ["O", "2c", 0.562, 0.3158, 0.6078], ["O", "2c", 0.9744, 0.1868, 0.2329]], "relaxed_in": "r²SCAN+U (U = 2.4 eV on Ni)", "starting_structure": "a calculated one from the Materials Project"}, "values": {"sites": {"Na1": {"Vzz_1e21_V_per_m2": 1.82, "asymmetry": 0.89, "Vzz_axis": "along b", "isotope": "23Na", "quadrupole_coupling_size_MHz": 4.58, "highest_NQR_line_MHz": 2.57}, "Na2": {"Vzz_1e21_V_per_m2": -0.98, "asymmetry": 0.97, "Vzz_axis": "towards a neighbouring O", "isotope": "23Na", "quadrupole_coupling_size_MHz": 2.45, "highest_NQR_line_MHz": 1.41}, "Na3": {"Vzz_1e21_V_per_m2": 0.94, "asymmetry": 0.86, "Vzz_axis": "at 83° to its shortest bond (to O)", "isotope": "23Na", "quadrupole_coupling_size_MHz": 2.37, "highest_NQR_line_MHz": 1.33}, "Li": {"Vzz_1e21_V_per_m2": 0.153, "asymmetry": 0.85, "isotope": "7Li", "quadrupole_coupling_size_MHz": 0.148, "highest_NQR_line_MHz": 0.082}, "Ni1": {"Vzz_1e21_V_per_m2": -2.35, "asymmetry": 0.07, "isotope": "61Ni", "quadrupole_coupling_size_MHz": 9.21, "highest_NQR_line_MHz": 4.61}, "Ni2": {"Vzz_1e21_V_per_m2": 4.39, "asymmetry": 0.56, "isotope": "61Ni", "quadrupole_coupling_size_MHz": 17.2, "highest_NQR_line_MHz": 9.04}, "C1": {"Vzz_1e21_V_per_m2": 3.0, "asymmetry": 0.08}, "C2": {"Vzz_1e21_V_per_m2": 2.98, "asymmetry": 0.09}, "P1": {"Vzz_1e21_V_per_m2": -0.34, "asymmetry": 0.31}, "P2": {"Vzz_1e21_V_per_m2": -0.25, "asymmetry": 0.9}, "O1": {"Vzz_1e21_V_per_m2": 11.4, "asymmetry": 0.54, "isotope": "17O", "quadrupole_coupling_size_MHz": 7.03, "highest_NQR_line_MHz": 2.01}, "O2": {"Vzz_1e21_V_per_m2": 8.91, "asymmetry": 0.42, "isotope": "17O", "quadrupole_coupling_size_MHz": 5.52, "highest_NQR_line_MHz": 1.6}, "O3": {"Vzz_1e21_V_per_m2": 11.9, "asymmetry": 0.93, "isotope": "17O", "quadrupole_coupling_size_MHz": 7.34, "highest_NQR_line_MHz": 1.96}, "O4": {"Vzz_1e21_V_per_m2": 11.3, "asymmetry": 0.58, "isotope": "17O", "quadrupole_coupling_size_MHz": 7.02, "highest_NQR_line_MHz": 1.99}, "O5": {"Vzz_1e21_V_per_m2": 9.34, "asymmetry": 0.17, "isotope": "17O", "quadrupole_coupling_size_MHz": 5.78, "highest_NQR_line_MHz": 1.72}, "O6": {"Vzz_1e21_V_per_m2": 12.0, "asymmetry": 0.9, "isotope": "17O", "quadrupole_coupling_size_MHz": 7.4, "highest_NQR_line_MHz": 1.99}, "O7": {"Vzz_1e21_V_per_m2": 8.93, "asymmetry": 0.38, "isotope": "17O", "quadrupole_coupling_size_MHz": 5.53, "highest_NQR_line_MHz": 1.61}, "O8": {"Vzz_1e21_V_per_m2": 11.9, "asymmetry": 0.49, "isotope": "17O", "quadrupole_coupling_size_MHz": 7.34, "highest_NQR_line_MHz": 2.11}, "O9": {"Vzz_1e21_V_per_m2": 9.7, "asymmetry": 0.13, "isotope": "17O", "quadrupole_coupling_size_MHz": 6.0, "highest_NQR_line_MHz": 1.8}, "O10": {"Vzz_1e21_V_per_m2": 11.4, "asymmetry": 0.73, "isotope": "17O", "quadrupole_coupling_size_MHz": 7.08, "highest_NQR_line_MHz": 1.96}, "O11": {"Vzz_1e21_V_per_m2": 8.29, "asymmetry": 0.33, "isotope": "17O", "quadrupole_coupling_size_MHz": 5.13, "highest_NQR_line_MHz": 1.51}, "O12": {"Vzz_1e21_V_per_m2": 9.08, "asymmetry": 0.2, "isotope": "17O", "quadrupole_coupling_size_MHz": 5.62, "highest_NQR_line_MHz": 1.67}}}, "ground_state": {"method": "r²SCAN+U", "program": "our DFT code", "energy_above_hull_meV_per_atom": 13, "magnetic_order": "antiferromagnetic"}, "notes_on_the_results": {"notes": ["The gradient at Ni1 and Ni2 is less sure than the known error says. In our repeats of gradients over 0.3 × 10²¹ V/m² that passed our other checks, our DFT code's and VASP's sizes differed by over a quarter at 17 of 48 sites of Ni and 12 of 44 of Ir, against 4% of all others.", "Where the asymmetry is near 1, Vzz's sign and axis say little."]}, "run_times": {"this_property": ["Our DFT code, r²SCAN+U single point with electric field gradients (52 atoms, 72 k-points, spin-polarised): 3.0 min on 16 vCPUs (Intel Xeon)."]}}